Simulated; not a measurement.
{"series": "Guests put into the same voids of amorphous Ru₃₇Ta₃₇N₂₆, in which only the guest changes", "guest": "Na", "host": "amorphous Ru₃₇Ta₃₇N₂₆", "what": "One extra Na atom, put in turn into each cell's roomiest void and the roomiest that lies 4.5 Å or more from that, and the lowest way that was found out of the place in which it comes to rest. That can be the site of a host atom, which it has pushed away. These are single hops, often uphill or with neighbours moving too, and not a path across the film.", "method": "Plane-wave PAW DFT in our DFT code, in neutral cells at the host's own lattice, with a Gaussian smearing of 0.1 eV and no vibrational terms. r²SCAN relaxed the atoms to about 0.025 eV/Å, and ran climbing-image elastic bands to 0.06, at the one k-point (¼, ¼, ¼) and without the program's default test that a top has only one unstable direction. Its energies are single points with a search for lower electronic states, on a shifted 2×2×2 mesh, with a smooth cutoff centred on 510 eV, and are extrapolated to no smearing. PBEsol and RPBE have the same structures, scaled to the host's volume in that functional, with no relaxation or search of their own, so a very low barrier can come out negative. They start from r²SCAN's state, or for a foreign guest from V to Ni afresh, with a moment on it.", "search": "The learned potential PET-MAD-S 1.6 let the guest fall, up to six times, to any lower state that it found within 2 Å or behind a barrier under 0.3 eV. It then pulled it in up to 16 directions until it rested in a well 2 Å or more away, and relaxed up to six of those paths. r²SCAN ran up to four of the lowest. From r²SCAN's start, another learned potential then made bands to up to 32 points around the guest, and r²SCAN ran up to three of the lowest. Where r²SCAN met a lower start, both searches proposed again from there, for up to six rounds in all. r²SCAN's lowest band from the last start that moves the guest 1.8 Å or more is given, with any that ends in a well preferred. In 1 of the voids a like guest's result pointed to a much lower path or site, so its path, or its whole structure with this guest in its place, was tried too, with more rounds from any lower start. ", "definitions": "The solution energy is the cell's with the guest, less the host's and that of an atom of the guest's element. Where the host relaxed to a lower state once the guest was taken out, that state is the reference (host_settled_by_eV). The barrier is the path's top over its start, and the top over the element is the sum of those two. Any settling of the glass along the path counts in its top and end. Where the guest's resting place includes the chief moves of a still lower state, which the same cell reached once a guest was taken out in another run, that one is the reference (host_settled_in_another_run_by_eV). An element's reference is its crystal, relaxed in each functional: body-centred cubic Na. A rate is (kT/h) exp(−barrier/kT), with that prefactor assumed, for a guest that is already at the start. It ignores the hop back, and so is no rate of diffusion. Neighbours lie within 0.45 Å of the sum of the two covalent radii. Charges and volumes are Bader's, and are null where the program warned of unstable basins at or beside the guest, and for Be, whose charges proved erratic. Moments are Hirshfeld's, and in a host that is otherwise no magnet a small one on the cell alone may be an artefact. atoms_near lists those within 3.6 Å of the guest, by their x, y and z from it in Å. band is at the one k-point, and gives each image's distance of the guest from its start in Å, and its energy in eV. Of the other bands, an unfinished one was usually stopped as too high, so its top is no saddle, and one to no well ends under 0.05 eV below its top. band's_warnings are the program's own codes. estimated_change_at_a_relaxed_volume_eV comes from the pressures and the bulk modulus, and isn't included in any value.", "lab_check": "This missed its check. It rests on three loose measurements of Cu's activation energy, with a mark of 25% on average. The last probably includes the energy of solution, and our mean top over the element is 58% under it. We found no value that we could use for amorphous Ta–N, Ta–Si–N, Ti–Si–N, W–N or a carbide. In 32 scored cases in metallic glasses the same barrier was on average 53% off, and too low in all. So these single hops' barriers and rates shouldn't be taken for those of long-range diffusion. No solution energy was checked.", "known_errors": "Sites differ, so in nitrides and carbides a case's mean solution energy has a standard error of about 0.24 eV (34% of its typical size), and its mean barrier one of 0.23 eV (18%). In other hosts those are 0.16 eV (26%) and 0.18 eV (16%). A missed path leaves a barrier too high, and a missed site leaves a solution energy too high and usually its barrier too low. A settling of the glass that no run exposed counts as binding, and leaves a solution energy too low. The later rounds of the search lowered the first round's top by over 0.1 eV in 161 of 791 voids. In 5% of hops the motion across the top is chiefly the host's, so the barrier of the guest's own step may differ. In 15 cases, a search twice as hard from another seed moved 90 solution energies by a mean of 0.24 eV (31% of their mean size): 22 down and 14 up by over 0.1 eV, and at worst by 2.0. It moved 88 barriers by a mean of 0.29 eV (22% of their mean size): 22 down and 24 up by over 0.1 eV, and at worst by 2.5. It moved those 15 cases' mean barriers by a mean of 0.16 eV (12% of their mean size). Going from the one k-point to the mesh moved 1309 barriers of voids and vacancies by a mean of 0.05 eV (5% of their mean size), and a 3×3×3 mesh then moved 16 voids' barriers by a mean of 0.02 eV (1% of their mean size). VASP's r²SCAN, on the same structures, differed from 23 barriers by a mean of 0.005 eV (0.5% of their mean size). The test of a top's order left 13 voids' barriers unchanged, 12 of them in metallic glasses. Three more, in trial cells of nitrides, gave no comparison, as the repeat found a lower start. No larger cell was tried.", "the_host": {"cells": "3 periodic cells with no surface, chosen from four or five for a low energy and no strong Bragg peak, though so small a cell can be partly ordered or demixed. Learned potentials quenched them from the melt (NEP89, under 1 GPa, at about 40 and 100 K/ps), with springs to keep hot anions from pairing. The learned PET-MAD-S 1.6 annealed each briefly and kept whichever of 540 or more local disturbances, swaps of unlike atoms among them, lowered it, and r²SCAN relaxed it to about zero stress. Such a glass can still settle further, and a deposited film can be more porous, less pure or crystalline.", "atoms_in_a_cell": {"N": 28, "Ru": 40, "Ta": 40}, "in_r²SCAN_without_spin": {"density_g_cm3": 13.24, "one_cell's_rough_bulk_modulus_GPa": 230, "states_at_the_Fermi_level_per_eV_and_atom": 0.48, "mean_Bader_charges_e": {"N": -1.59, "Ru": -0.57, "Ta": 1.68}}}, "over_the_voids": {"solution_energy_eV": {"count": 6, "mean": {"PBEsol": 1.48, "RPBE": 1.61}, "r²SCAN's_range": [-0.52], "r²SCAN's_standard_error": 0.52, "methods'_agreement_beyond_0.05_eV": {"on_each_member's_sign": {"agree": 6, "disagree": 0}, "on_each_pair's_order": {"agree": 14, "disagree": 1}}}, "barrier_eV": {"count": 6, "mean": {"r²SCAN": 2.03, "PBEsol": 2.0, "RPBE": 1.71}, "r²SCAN's_range": [3.0], "r²SCAN's_standard_error": 0.4, "methods'_agreement_beyond_0.05_eV": {"on_each_member's_sign": {"agree": 6, "disagree": 0}, "on_each_pair's_order": {"agree": 14, "disagree": 0, "too_close_to_tell": 1}}}, "top_over_the_element_eV": {"count": 6, "mean": {"r²SCAN": 3.47, "PBEsol": 3.48, "RPBE": 3.33}, "r²SCAN's_standard_error": 0.39, "methods'_agreement_beyond_0.05_eV": {"on_each_member's_sign": {"agree": 6, "disagree": 0}, "on_each_pair's_order": {"agree": 13, "disagree": 0, "too_close_to_tell": 2}}}}, "voids": [{"cell": 1, "barrier_eV": {"PBEsol": 2.5, "RPBE": 2.0}, "end_over_start_eV": {"RPBE": 0.93}, "log10_of_the_hop's_rate_per_s": {"100 °C": {"r²SCAN": -19.0, "PBEsol": -20.8, "RPBE": -14.1, "spread": 6.7}, "400 °C": {"r²SCAN": -4.5, "PBEsol": -5.5, "RPBE": -1.8, "spread": 3.7}}, "in_r²SCAN": {"start's_distance_from_the_void_Å": 0.9, "at_the_start": {"neighbours": {"N": {"count": 3, "shortest_Å": 2.28, "mean_Å": 2.45}, "Ru": {"count": 4, "shortest_Å": 2.51, "mean_Å": 2.74}, "Ta": {"count": 6, "shortest_Å": 2.79, "mean_Å": 3.13}}, "charge_e": 0.76, "volume_Å³": 6.7, "moment_μB": 0.0}, "host_atoms_displaced_over_1_Å_at_the_start": {"N": 1}, "rise_in_the_cell's_pressure_on_insertion_GPa": 1.77, "estimated_change_at_a_relaxed_volume_eV": {"solution_energy": -0.05, "barrier": -0.27}, "at_the_top": {"neighbours": {"N": {"count": 4, "shortest_Å": 2.34, "mean_Å": 2.5}, "Ru": {"count": 3, "shortest_Å": 2.54, "mean_Å": 3.13}, "Ta": {"count": 9, "shortest_Å": 2.71, "mean_Å": 3.25}}, "charge_e": 0.8, "volume_Å³": 7.2, "moment_μB": 0.0}, "moving_most_across_the_top": "Ta, 2.7 Å from the guest", "at_the_end": {"neighbours": {"N": {"count": 4, "shortest_Å": 2.32, "mean_Å": 2.42}, "Ru": {"count": 3, "shortest_Å": 2.73, "mean_Å": 3.1}, "Ta": {"count": 9, "shortest_Å": 2.92, "mean_Å": 3.25}}, "charge_e": 0.81, "volume_Å³": 7.2, "moment_μB": 0.0}, "jump_Å": 2.89, "neighbours_left_behind": 9, "other_atoms_that_moved_over_1_Å": ["Ta 2.5", "Ta 1.0"], "band": [[0.0, 0.0], [0.3, 0.08], [0.8, 0.36], [1.1, 0.94], [1.3, 0.85], [1.6, 0.95], [1.9, 1.68], [2.1, 2.17], [2.4, 2.49], [2.6, 1.76], [2.9, 1.26]], "other_bands'_tops_eV": ["2.86", "2.66 (unfinished)", "3.70 (unfinished)", "2.68 (unfinished)"], "moved_with_spin": false, "rise_in_the_cell's_pressure_from_start_to_top_GPa": 2.42}}, {"cell": 1, "took_the_site_of_a_host_atom": "Ta", "solution_energy_eV": {"r²SCAN": 1.55, "PBEsol": 1.79, "RPBE": 1.36}, "barrier_eV": {"r²SCAN": 3.0, "PBEsol": 2.92, "RPBE": 2.91}, "top_over_the_element_eV": {"r²SCAN": 4.55, "PBEsol": 4.71, "RPBE": 4.26}, "end_over_start_eV": {"r²SCAN": 1.22, "PBEsol": 1.04, "RPBE": 1.33}, "log10_of_the_hop's_rate_per_s": {"100 °C": {"r²SCAN": -27.7, "PBEsol": -26.6, "RPBE": -26.3, "spread": 1.4}, "400 °C": {"r²SCAN": -9.3, "PBEsol": -8.7, "RPBE": -8.6, "spread": 0.7}}, "host_settled_in_another_run_by_eV": {"r²SCAN": 0.14}, "in_r²SCAN": {"start's_distance_from_the_void_Å": 2.2, "at_the_start": {"neighbours": {"N": {"count": 4, "shortest_Å": 2.33, "mean_Å": 2.5}, "Ru": {"count": 5, "shortest_Å": 2.73, "mean_Å": 3.01}, "Ta": {"count": 7, "shortest_Å": 2.98, "mean_Å": 3.24}}, "charge_e": 0.81, "volume_Å³": 7.2, "moment_μB": 0.0}, "host_atoms_displaced_over_1_Å_at_the_start": {"N": 2, "Ru": 1, "Ta": 1}, "rise_in_the_cell's_pressure_on_insertion_GPa": 4.73, "estimated_change_at_a_relaxed_volume_eV": {"solution_energy": -0.38, "barrier": -0.32}, "at_the_top": {"neighbours": {"N": {"count": 2, "shortest_Å": 2.27, "mean_Å": 2.39}, "Ru": {"count": 4, "shortest_Å": 2.56, "mean_Å": 2.96}, "Ta": {"count": 6, "shortest_Å": 2.83, "mean_Å": 3.15}}, "charge_e": 0.77, "volume_Å³": 7.5, "moment_μB": 0.0}, "moving_most_across_the_top": "the guest", "at_the_end": {"neighbours": {"N": {"count": 2, "shortest_Å": 2.44, "mean_Å": 2.47}, "Ru": {"count": 6, "shortest_Å": 2.66, "mean_Å": 2.96}, "Ta": {"count": 7, "shortest_Å": 2.81, "mean_Å": 3.08}}, "charge_e": 0.76, "volume_Å³": 6.9, "moment_μB": 0.0}, "jump_Å": 2.65, "neighbours_left_behind": 9, "other_atoms_that_moved_over_1_Å": ["Ru 2.8"], "band": [[0.0, 0.0], [0.2, 0.6], [0.2, 2.47], [0.3, 2.83], [0.4, 2.64], [0.7, 2.81], [1.5, 3.04], [2.1, 2.84], [2.6, 2.57], [2.6, 1.53], [2.6, 1.17]], "moved_with_spin": false, "rise_in_the_cell's_pressure_from_start_to_top_GPa": 1.54}}, {"cell": 2, "solution_energy_eV": {"r²SCAN": -0.52, "PBEsol": -0.54, "RPBE": -0.14}, "end_over_start_eV": {"PBEsol": 2.15, "RPBE": 1.85}, "log10_of_the_hop's_rate_per_s": {"100 °C": {"r²SCAN": -27.4, "PBEsol": -24.3, "RPBE": -19.3, "spread": 8.1}, "400 °C": {"r²SCAN": -9.2, "PBEsol": -7.4, "RPBE": -4.7, "spread": 4.5}}, "in_r²SCAN": {"start's_distance_from_the_void_Å": 0.1, "at_the_start": {"neighbours": {"N": {"count": 5, "shortest_Å": 2.38, "mean_Å": 2.47}, "Ta": {"count": 9, "shortest_Å": 2.94, "mean_Å": 3.24}}, "charge_e": 0.83, "volume_Å³": 7.8, "moment_μB": 0.0}, "host_atoms_displaced_over_1_Å_at_the_start": {}, "rise_in_the_cell's_pressure_on_insertion_GPa": 0.52, "estimated_change_at_a_relaxed_volume_eV": {"solution_energy": -0.01, "barrier": -0.18}, "at_the_top": {"neighbours": {"N": {"count": 4, "shortest_Å": 2.23, "mean_Å": 2.45}, "Ta": {"count": 7, "shortest_Å": 2.67, "mean_Å": 3.09}}, "charge_e": 0.82, "volume_Å³": 7.7, "moment_μB": 0.0, "atoms_near": "N 1.40 1.60 0.67; N -0.97 -2.14 0.29; N -1.12 -0.78 -2.00; Ta -0.23 1.00 -2.47; Ta 0.89 0.62 2.49; N -0.76 2.41 -1.16; N 1.78 -2.06 -0.81; N 1.77 0.85 -2.15; Ta -0.03 -2.60 -1.39; N -1.30 0.50 2.63; Ta -2.72 -1.34 -0.57; Ta -1.34 -1.71 2.19; Ta 1.64 2.81 -0.98; N 0.38 -1.23 3.15; N -3.07 -0.77 1.27"}, "moving_most_across_the_top": "the guest", "at_the_end": {"neighbours": {"N": {"count": 5, "shortest_Å": 2.19, "mean_Å": 2.4}, "Ta": {"count": 9, "shortest_Å": 2.63, "mean_Å": 3.2}}, "charge_e": 0.82, "volume_Å³": 7.2, "moment_μB": 0.0}, "jump_Å": 4.84, "neighbours_left_behind": 12, "other_atoms_that_moved_over_1_Å": ["N 1.6", "Ta 1.0"], "band": [[0.0, 0.0], [0.1, 0.59], [0.1, 1.6], [0.0, 0.98], [0.0, 1.11], [0.4, 1.67], [0.8, 1.74], [1.8, 2.24], [3.0, 3.04], [4.2, 2.74], [4.8, 2.46]], "other_bands'_tops_eV": ["4.57", "4.60", "4.90 (unfinished)", "5.33 (unfinished)"], "proposed_paths_that_gave_no_band": 2, "moved_with_spin": false, "rise_in_the_cell's_pressure_from_start_to_top_GPa": 2.49}}, {"cell": 2, "log10_of_the_hop's_rate_per_s": {"100 °C": {"r²SCAN": -9.7, "PBEsol": -4.7, "RPBE": -1.4, "spread": 8.3}, "400 °C": {"r²SCAN": 0.6, "PBEsol": 3.4, "RPBE": 5.2, "spread": 4.6}}, "in_r²SCAN": {"start's_distance_from_the_void_Å": 0.4, "at_the_start": {"neighbours": {"N": {"count": 6, "shortest_Å": 2.19, "mean_Å": 2.36}, "Ru": {"count": 1, "shortest_Å": 3.35, "mean_Å": 3.35}, "Ta": {"count": 10, "shortest_Å": 2.65, "mean_Å": 3.16}}, "charge_e": 0.81, "volume_Å³": 6.3, "moment_μB": 0.0, "atoms_near": "N -0.05 -0.92 -1.99; N -1.95 0.81 -0.59; N 0.92 1.64 1.14; N 0.35 -1.94 1.24; N -1.35 0.25 2.04; Ta 1.10 -2.26 -0.84; Ta -1.27 2.16 0.91; N 2.14 1.20 -1.33; Ta 2.33 0.06 1.59; Ta -2.04 -1.05 -2.00; Ta -3.04 -0.31 0.96; Ta 1.29 0.31 -2.96; Ta -0.52 -1.34 2.95; Ta 1.55 2.90 -0.37; Ru 3.14 -0.53 -1.04; N -0.62 3.28 -0.80; N 3.04 -1.73 0.66; Ta -1.81 2.13 -2.20"}, "host_atoms_displaced_over_1_Å_at_the_start": {}, "rise_in_the_cell's_pressure_on_insertion_GPa": 1.21, "estimated_change_at_a_relaxed_volume_eV": {"solution_energy": -0.03, "barrier": -0.16}, "at_the_top": {"neighbours": {"N": {"count": 4, "shortest_Å": 2.23, "mean_Å": 2.45}, "Ta": {"count": 7, "shortest_Å": 2.67, "mean_Å": 3.09}}, "charge_e": 0.82, "volume_Å³": 7.7, "moment_μB": 0.0, "atoms_near": "N 1.40 1.60 0.67; N -0.97 -2.14 0.29; N -1.11 -0.78 -2.00; Ta -0.23 1.00 -2.47; Ta 0.89 0.62 2.49; N -0.76 2.41 -1.16; N 1.78 -2.06 -0.81; N 1.77 0.85 -2.15; Ta -0.03 -2.60 -1.39; N -1.30 0.50 2.63; Ta -2.72 -1.34 -0.57; Ta -1.34 -1.71 2.20; Ta 1.64 2.81 -0.98; N 0.38 -1.23 3.16; N -3.07 -0.77 1.27"}, "moving_most_across_the_top": "the guest", "at_the_end": {"neighbours": {"N": {"count": 5, "shortest_Å": 2.39, "mean_Å": 2.47}, "Ta": {"count": 9, "shortest_Å": 2.94, "mean_Å": 3.24}}, "charge_e": 0.83, "volume_Å³": 7.8, "moment_μB": 0.0}, "jump_Å": 5.21, "neighbours_left_behind": 14, "other_atoms_that_moved_over_1_Å": [], "band": [[0.0, 0.0], [0.1, 0.13], [0.3, 0.93], [0.4, 0.74], [0.4, 0.87], [1.0, 1.32], [2.6, 1.71], [4.4, 0.43], [5.2, -0.36], [5.2, 0.27], [5.2, -1.33]], "other_bands'_tops_eV": ["1.85", "3.04 (unfinished)"], "proposed_paths_that_gave_no_band": 1, "moved_with_spin": false, "rise_in_the_cell's_pressure_from_start_to_top_GPa": 1.8}}, {"cell": 3, "solution_energy_eV": {"r²SCAN": 1.33, "PBEsol": 1.46, "RPBE": 1.75}, "barrier_eV": {"r²SCAN": 1.73, "PBEsol": 1.79, "RPBE": 1.52}, "top_over_the_element_eV": {"r²SCAN": 3.06, "PBEsol": 3.25}, "end_over_start_eV": {"r²SCAN": 0.71, "PBEsol": 0.96, "RPBE": 0.52}, "log10_of_the_hop's_rate_per_s": {"100 °C": {"r²SCAN": -10.5, "PBEsol": -11.3, "RPBE": -7.6, "spread": 3.7}, "400 °C": {"r²SCAN": 0.2, "PBEsol": -0.3, "RPBE": 1.8, "spread": 2.1}}, "in_r²SCAN": {"start's_distance_from_the_void_Å": 0.3, "at_the_start": {"neighbours": {"N": {"count": 6, "shortest_Å": 2.07, "mean_Å": 2.29}, "Ru": {"count": 2, "shortest_Å": 3.3, "mean_Å": 3.32}, "Ta": {"count": 8, "shortest_Å": 2.59, "mean_Å": 2.98}}, "charge_e": 0.8, "volume_Å³": 5.9, "moment_μB": 0.0}, "host_atoms_displaced_over_1_Å_at_the_start": {}, "rise_in_the_cell's_pressure_on_insertion_GPa": 1.37, "estimated_change_at_a_relaxed_volume_eV": {"solution_energy": -0.03, "barrier": -0.15}, "at_the_top": {"neighbours": {"N": {"count": 4, "shortest_Å": 2.05, "mean_Å": 2.33}, "Ru": {"count": 2, "shortest_Å": 2.89, "mean_Å": 2.95}, "Ta": {"count": 7, "shortest_Å": 2.45, "mean_Å": 3.09}}, "charge_e": 0.79, "volume_Å³": 6.7, "moment_μB": 0.0}, "moving_most_across_the_top": "the guest", "at_the_end": {"neighbours": {"N": {"count": 3, "shortest_Å": 2.32, "mean_Å": 2.43}, "Ru": {"count": 4, "shortest_Å": 2.37, "mean_Å": 2.8}, "Ta": {"count": 8, "shortest_Å": 2.55, "mean_Å": 3.22}}, "charge_e": 0.76, "volume_Å³": 6.5, "moment_μB": 0.0}, "jump_Å": 3.08, "neighbours_left_behind": 10, "other_atoms_that_moved_over_1_Å": ["Ru 1.9", "Ta 1.2"], "band": [[0.0, 0.0], [0.0, 0.23], [0.0, 0.32], [0.0, 0.64], [0.1, 0.55], [0.9, 1.2], [1.6, 1.66], [2.3, 1.22], [2.9, 0.7], [3.1, 0.54]], "other_bands'_tops_eV": ["2.45 (unfinished)", "2.70 (unfinished)"], "moved_with_spin": false, "rise_in_the_cell's_pressure_from_start_to_top_GPa": 1.71}}, {"cell": 3, "log10_of_the_hop's_rate_per_s": {"100 °C": {"r²SCAN": 6.8, "PBEsol": 3.2, "RPBE": 7.1, "spread": 3.9}, "400 °C": {"r²SCAN": 9.8, "PBEsol": 7.8, "RPBE": 9.9, "spread": 2.1}}, "in_r²SCAN": {"start's_distance_from_the_void_Å": 1.3, "at_the_start": {"neighbours": {"N": {"count": 4, "shortest_Å": 2.25, "mean_Å": 2.47}, "Ru": {"count": 3, "shortest_Å": 2.75, "mean_Å": 3.15}, "Ta": {"count": 8, "shortest_Å": 2.62, "mean_Å": 3.04}}, "charge_e": 0.78, "volume_Å³": 6.9, "moment_μB": 0.0}, "host_atoms_displaced_over_1_Å_at_the_start": {"N": 2, "Ta": 1}, "rise_in_the_cell's_pressure_on_insertion_GPa": 3.38, "estimated_change_at_a_relaxed_volume_eV": {"solution_energy": -0.22, "barrier": -0.08}, "at_the_top": {"neighbours": {"N": {"count": 4, "shortest_Å": 2.21, "mean_Å": 2.44}, "Ru": {"count": 2, "shortest_Å": 2.71, "mean_Å": 3.09}, "Ta": {"count": 9, "shortest_Å": 2.62, "mean_Å": 3.15}}, "charge_e": 0.79, "volume_Å³": 6.9, "moment_μB": 0.0}, "moving_most_across_the_top": "N, 2.2 Å from the guest", "at_the_end": {"neighbours": {"N": {"count": 5, "shortest_Å": 2.38, "mean_Å": 2.47}, "Ru": {"count": 4, "shortest_Å": 2.65, "mean_Å": 3.07}, "Ta": {"count": 7, "shortest_Å": 2.55, "mean_Å": 3.11}}, "charge_e": 0.79, "volume_Å³": 6.8, "moment_μB": 0.0}, "jump_Å": 2.44, "neighbours_left_behind": 7, "other_atoms_that_moved_over_1_Å": ["Ru 1.3"], "band": [[0.0, 0.0], [0.2], [0.5, 0.52], [0.6, 0.39], [0.7, 0.37], [1.3, 0.53], [2.4, 0.32]], "other_bands'_tops_eV": ["1.68 (unfinished)", "1.80 (unfinished)", "4.39 (unfinished)"], "moved_with_spin": false, "rise_in_the_cell's_pressure_from_start_to_top_GPa": 0.54}}], "run_times": ["a search for paths on the learned potential PET-MAD-S 1.6 (109 atoms): 6,611 s on 16 vCPUs (AMD EPYC).", "r²SCAN relaxations and elastic bands in our DFT code, for a guest in a void, 13 runs (109 atoms): 19 to 135 s each on one H100.", "searches for saddles and their ends with a learned potential, and not DFT, 6 runs (109 atoms): 17 to 97 s each on one shared H100.", "searches for lower electronic states, and single points in r²SCAN, PBEsol and RPBE, in our DFT code, 7 runs (108 to 109 atoms): 48 to 147 s each on one H100.", "r²SCAN relaxation of an element's crystal in our DFT code (1 atoms): 8 s on 8 vCPUs (AMD EPYC).", "PBEsol relaxation of an element's crystal in our DFT code (1 atoms): 6 s on 8 vCPUs (AMD EPYC).", "RPBE relaxation of an element's crystal in our DFT code (1 atoms): 7 s on 8 vCPUs (AMD EPYC).", "searches for lower electronic states, and single points in r²SCAN, PBEsol and RPBE, in our DFT code, 2 runs (108 atoms): 45 to 55 s each on one H200."]}